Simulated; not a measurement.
{"formula": "Ca(AsF6)2", "space_group": "P-4m2", "property": "relaxed structure and formation energy", "method": {"name": "r²SCAN+rVV10", "program": "dft", "known_error": "On layered crystals in our tests, it missed measured formation enthalpies by 0.08 eV per atom and volumes by 1.9% on average; but in 131 F-rich crystals, r²SCAN+rVV10, mostly without a U, made every volume smaller than the measured one, by 6% on average. Its competing phases and elements may have used one too. Put on one zero, their energies agreed within 0.13 meV per atom in nine of ten, but about one magnetic run in fifty ended in another state."}, "notes": ["The hull is built from a list of measured and predicted phases of these elements, in the same method. Most of those were relaxed by a learned potential and then loosely by DFT, which in a few left the potential's cell as it was.", "A label such as F1 counts that element's sites, in the structure's order.", "The formation energy is relative to fcc Ca, grey As and F₂ molecules.", "The gap of a halide in r²SCAN+rVV10 is typically 25 to 35% too narrow, by our tests."], "caution": "Some of these results are doubtful; see the notes after them.", "structure": {"cell": {"a": 5.281, "c": 7.47}, "sites": [["Ca", "1a", 0, 0, 0], ["As", "2g", 0, 0.5, 0.2522], ["F", "2g", 0, 0.5, 0.0123], ["F", "2g", 0, 0.5, 0.4778], ["F", "8l", 0.2269, 0.2619, 0.2347]], "relaxed_in": "r²SCAN+rVV10", "before_relaxation": {"source": "a calculated one from the Materials Project", "space_group": "P-4m2", "cell": {"a": 5.338, "c": 7.532}, "sites": [["Ca", "1a", 0, 0, 0], ["As", "2g", 0, 0.5, 0.2491], ["F", "2g", 0, 0.5, 0.0109], ["F", "2g", 0, 0.5, 0.4739], ["F", "8l", 0.2249, 0.2632, 0.2318]]}}, "values": {"formation_energy_eV_per_atom": -2.698, "energy_above_hull_meV_per_atom": 42, "cohesive_energy_eV_per_atom": 3.96, "band_gap_eV": 6.36, "gap_is_direct": false, "least_direct_gap_eV": 6.4, "density_g_per_cm3": 3.33, "volume_Å3_per_atom": 13.89, "magnetic_order": "none", "dimensions_of_bonding": 2, "is_polar": false, "nearest_neighbours_Å": {"As–F": 1.68, "Ca–F": 2.53}, "neighbours": {"Ca": "12 F (8 at 2.53 and 4 at 2.64 Å) [CaF₁₂ cuboctahedron]", "As": "6 F (1 at 1.68, 4 at 1.74 and 1 at 1.79 Å) [AsF₆ octahedron, angles 86 to 94°]", "F1": "1 As at 1.79 Å and 2 Ca at 2.64 Å", "F2": "1 As at 1.68 Å", "F3": "1 As at 1.74 Å and 1 Ca at 2.53 Å"}, "lowest_mixture_of_other_formulas": [{"formula": "Ca(AsF6)F", "space_group": "P-1", "share_of_atoms": 0.6, "formation_energy_eV_per_atom": -3.008, "structure_is_by_analogy": true}, {"formula": "AsF5", "space_group": "P6_3/mmc", "share_of_atoms": 0.4, "formation_energy_eV_per_atom": -2.247, "structure_is_from": "the Materials Project"}], "energy_above_that_mixture_meV_per_atom": 6}, "notes_on_the_results": {"notes": ["A learned potential took the relaxation's first steps, and DFT finished it. Its relaxation looked for no distortion of lower symmetry, except any that an order of spins or orbitals brings. A separate calculation of its harmonic phonons, in the same method, gave an imaginary mode. That may mean that the crystal would distort at 0 K. These values are for the structure as given.", "Through its 12 F, Ca shares faces with 4 As, and corners with 4 Ca. Through its 6 F, As shares faces with 2 Ca.", "The strongest bonds, judged by their lengths, form layers, and the shortest contact between those is F–F at 2.93 Å.", "The crystal lies 42 meV per atom above another structure of this formula, one built by analogy with a form of MnAs₂F₁₂, in space group I-42d. That structure has a formation energy of −2.740 eV per atom and 15.0 Å³ per atom, and is listed with 30 atoms in its primitive cell. On its own mesh of k-points, that structure's gap is 6.6 eV in r²SCAN+rVV10.", "No moments survive from a start with parallel spins.", "The band gap is indirect, from M to Γ. The least direct gap lies at Γ."]}, "run_times": {"relaxation_and_ground_state": ["The learned potential PET-MAD, first guess at the structure, which DFT may not use (15 atoms): 14 s on 4 vCPUs (Intel Xeon).", "r²SCAN+rVV10 single point (15 atoms, 36 k-points, spin-polarised): 11 s on 4 vCPUs (AMD EPYC).", "r²SCAN+rVV10 relaxation (15 atoms, 36 k-points, 9 steps): 22 s on 4 vCPUs (Intel Xeon 6975P-C).", "r²SCAN+rVV10 relaxation (15 atoms, 245 k-points, 2 steps): 6 s on 16 vCPUs (AMD EPYC).", "r²SCAN+rVV10 single point with band energies (15 atoms, 75 k-points, bands at 40 k-points): 8 s on 16 vCPUs (AMD EPYC).", "r²SCAN+rVV10 single point with band energies (15 atoms, 75 k-points, bands at 6 k-points): 10 s on 4 vCPUs (AMD EPYC).", "Together these used 7.5 vCPU-minutes."]}}